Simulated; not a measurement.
{"formula": "CoPdSb2", "space_group": "P-3m1", "property": "magnetic moments under pressure", "method": {"name": "r²SCAN, from cells of slightly less and more volume with the shape and atoms relaxed, at 0 K", "program": "dft", "known_error": "In our tests of r²SCAN on three strongly magnetic metals, the net moment's fall with pressure was within 12% of the measured one in two of them, but three times too small in YFe₂, and in 29 crystals whose d ln m/d ln V was 1 or more, another meta-GGA found no magnetic order in half, and typically differed by a factor of two in the rest."}, "notes": ["The values leave out spin–orbit coupling.", "The remaining notes are on the crystal's structure and ground state.", "r²SCAN puts the magnetic metals Cr, Fe and Co too low in energy beside many of their compounds, so one that has been made can seem unstable, most of all where that element is among its competing phases."], "caution": "The crystal's structure or ground state is in some doubt; see the notes after the results.", "values": {"log_moment_slope_with_log_volume": 8.75, "hydrostatic_bulk_modulus_GPa": 117}, "structure": {"cell": {"a": 3.979, "c": 5.405}, "sites": [["Co", "1a", 0, 0, 0], ["Pd", "1b", 0, 0, 0.5], ["Sb", "2d", "1/3", "2/3", 0.217]], "relaxed_in": "r²SCAN", "starting_structure": "a calculated one, made by putting other elements into a structure from the Materials Project or the Crystallography Open Database and relaxing it with the learned potential PET-OMat"}, "ground_state": {"method": "r²SCAN", "program": "dft", "energy_above_hull_meV_per_atom": 42, "magnetic_order": "antiferromagnetic"}, "notes_on_the_results": {"notes": ["With 2% less and more volume (steps of 0.02 in ln V), and the shape and atoms relaxed, in the same magnetic order, the pressure changes by +2.48 and −2.20 GPa, which is a bulk modulus of 117 GPa. Each 1% of volume changes a by 0.32% and c by 0.35%.", "The integral of the spin density's size, which is 0.19 μB per atom, changes by −17.06% when squeezed and by +17.94% when stretched, so d ln m/d ln V is 8.75.", "The remaining notes are on the crystal's structure and ground state.", "DFT often gives a metal weak moments that the real one lacks, so this one's may not be real.", "In its magnetic order, a distortion strains the crystal by up to 0.3%, which is averaged out in the structure that is given."]}, "run_times": {"this_property": ["r²SCAN relaxation in a fixed cell, 7 runs (8 atoms, 600 k-points, spin-polarised): from 19 s (1 step) to 33 s (3 steps) on 16 vCPUs (AMD EPYC), summing to 2.9 min."]}}